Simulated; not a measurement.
{"material": "amorphous Al₀.₆Er₀.₄O₁.₅ on GaN", "family": "amorphous insulators on GaN and silicon carbide", "design": {"channel": "GaN", "host": "Al", "guest": "Er", "share": 0.4, "nitrogen": 0}, "what": "one cell of amorphous Al₀.₆Er₀.₄O₁.₅", "formula": "Al26Er18O66", "method": "Quenched from the melt with the learned potential PET-MAD, which also gave the vibrations, and relaxed with its cell in r²SCAN (our DFT code). The gap with vibrations is from one snapshot, so its difference from the gap at rest is noisy. A gap is at Γ. It passes over one filled level for every 20 anions, and up to as many empty ones that are spread over fewer than ten atoms. The optical permittivity is from r²SCAN in VASP.", "check_against_measurements": {"summary": "Barriers for holes were compared with 18 photoemission values from three groups, mostly of simple oxides on GaN. A change of insulator within one group's values was 0.63 eV off, against 1.03 eV for predicting no change, but among the metal oxides alone it was hardly better than predicting no change. Barriers for electrons failed the same check (1.6 eV off, no better than no change), and oxynitrides, the interface's own dipole and the other properties are unchecked.", "properties": {"barrier for holes": {"bar": "missed, with an error in a change of 0.63 eV, where 0.5 was allowed and predicting no change gives 1.03", "least_change_taken_as_resolved": "0.65 eV"}}, "failed": {"barrier for electrons": "an error in a change of 1.63 eV, against a bar of 0.50 and 1.60 for predicting no change"}}, "known_limit": "Against 12 measured cases on GaN and SiC, ten of this method's conduction edges were within about 0.8 eV, as often high as low. MgO's was about 3 eV too low, and that of an oxide of Al and Ti 1.5 eV too high. So a change in the barrier for electrons between insulators was no better than predicting none. Where our DFT code holds a lanthanide's 4f shell in the core, it uses pslibrary's PAW files with an added f projector. That projector was set by agreement with VASP, so a repeat in VASP isn't wholly independent.", "caveats": ["The learned potential treated Er as Y. DFT has Er with its 4f shell in the core, so the edges leave out any 4f levels.", "By our own rule, a cell is partly crystallised if its cations' strongest Bragg peak is over half a perfect crystal's. Glassy ones have 0.15 to 0.4 of it, and some lie between.", "The hybrid's gaps of these glasses can miss those of real films by about 2 eV either way. Silica's is 9.9 eV against a measured 8.9 (Afanas'ev and Stesmans, 2000), and MgO's barriers on GaN are 2.3 eV for holes and 0.1 for electrons, against a measured 1.2 and 2.8 (Supardan and colleagues, 2019)."], "quench_ps": 14.1, "partly_crystallised": false, "density_g_cm3": 5.489, "optical_permittivity_zz": 3.046, "gap_ev": {"r2scan": 4.206, "hse06": 5.255, "dielectric_dependent_pbe0": 6.728, "dielectric_dependent_pbe0_with_vibrations": 6.448}, "cations": {"Al": {"anions_around": 4.269, "median_bond_angstrom": 1.78}, "Er": {"anions_around": 6.444, "median_bond_angstrom": 2.282}}, "largest_force_left_ev_angstrom": 0.028, "structure_from_learned_potential": {"lattice_angstrom": [[11.421, 0.0, 0.0], [0.0, 11.421, 0.0], [0.0, 0.0, 11.421]], "sites_fractional": [["Er", 0.261, 0.9884, 0.7956], ["O", 0.0294, 0.7043, 0.0882], ["O", 0.886, 0.8308, 0.2287], ["Al", 0.7628, 0.2247, 0.2484], ["Al", 0.6804, 0.5767, 0.5176], ["Er", 0.5021, 0.917, 0.0547], ["O", 0.2383, 0.7584, 0.222], ["Al", 0.4241, 0.9693, 0.3289], ["Al", 0.3599, 0.4573, 0.9389], ["O", 0.0328, 0.5064, 0.1998], ["Al", 0.5394, 0.1607, 0.1761], ["O", 0.9677, 0.917, 0.9893], ["Er", 0.7311, 0.2581, 0.7036], ["Al", 0.0222, 0.531, 0.3574], ["Al", 0.2651, 0.9376, 0.5494], ["Al", 0.2684, 0.4054, 0.3986], ["O", 0.3873, 0.3582, 0.5075], ["Er", 0.7424, 0.9486, 0.1993], ["Al", 0.492, 0.1251, 0.8814], ["O", 0.5698, 0.2179, 0.5924], ["O", 0.2436, 0.2433, 0.4025], ["O", 0.0385, 0.7198, 0.8043], ["O", 0.3716, 0.1696, 0.7882], ["Al", 0.5149, 0.8976, 0.7187], ["O", 0.0695, 0.6758, 0.3868], ["O", 0.4393, 0.267, 0.2224], ["Al", 0.0993, 0.2574, 0.4511], ["O", 0.392, 0.9485, 0.6399], ["O", 0.0246, 0.4561, 0.7612], ["O", 0.5048, 0.7505, 0.7536], ["O", 0.7559, 0.4463, 0.7431], ["O", 0.7835, 0.5834, 0.1715], ["O", 0.6344, 0.1846, 0.8641], ["Er", 0.618, 0.5887, 0.7662], ["Er", 0.3698, 0.4992, 0.6361], ["Er", 0.5643, 0.3381, 0.4347], ["O", 0.4544, 0.8195, 0.3673], ["O", 0.4556, 0.7399, 0.0011], ["O", 0.4523, 0.4927, 0.0604], ["O", 0.5458, 0.0145, 0.2304], ["Al", 0.9947, 0.8484, 0.1234], ["O", 0.026, 0.1302, 0.4031], ["O", 0.1992, 0.8058, 0.5933], ["O", 0.3301, 0.993, 0.1953], ["Er", 0.2788, 0.1776, 0.1245], ["Al", 0.0197, 0.3036, 0.7362], ["O", 0.5848, 0.4651, 0.2578], ["O", 0.6711, 0.2158, 0.121], ["Er", 0.1964, 0.5977, 0.1329], ["O", 0.8638, 0.2004, 0.9967], ["Al", 0.2161, 0.9062, 0.2473], ["O", 0.4645, 0.121, 0.0364], ["O", 0.2016, 0.0601, 0.613], ["Al", 0.7529, 0.4965, 0.3033], ["O", 0.08, 0.1965, 0.1525], ["O", 0.4342, 0.5544, 0.8356], ["Er", 0.3665, 0.1762, 0.5687], ["O", 0.2551, 0.9251, 0.3966], ["O", 0.8284, 0.8139, 0.7991], ["O", 0.6525, 0.1922, 0.3458], ["O", 0.4497, 0.0672, 0.4421], ["O", 0.7158, 0.4407, 0.4533], ["O", 0.8599, 0.1045, 0.2318], ["Al", 0.4482, 0.4209, 0.1956], ["O", 0.101, 0.409, 0.4074], ["O", 0.8302, 0.36, 0.2437], ["O", 0.3062, 0.4609, 0.2527], ["O", 0.0785, 0.9588, 0.2051], ["O", 0.219, 0.5939, 0.7094], ["Al", 0.1654, 0.4935, 0.8112], ["Al", 0.1713, 0.7348, 0.7284], ["Al", 0.4018, 0.7114, 0.8621], ["Er", 0.8738, 0.7572, 0.4063], ["O", 0.8772, 0.5638, 0.3821], ["O", 0.8871, 0.88, 0.56], ["Al", 0.9674, 0.8519, 0.8447], ["Er", 0.0129, 0.1045, 0.9222], ["O", 0.2738, 0.7963, 0.8308], ["Al", 0.7764, 0.8281, 0.6572], ["O", 0.6136, 0.7915, 0.178], ["Al", 0.259, 0.2492, 0.8679], ["O", 0.2202, 0.5349, 0.9529], ["O", 0.9139, 0.1924, 0.7616], ["O", 0.9323, 0.4988, 0.9919], ["Al", 0.5989, 0.7833, 0.3351], ["Er", 0.6097, 0.6198, 0.082], ["O", 0.2184, 0.0996, 0.9485], ["Al", 0.0123, 0.0979, 0.2547], ["O", 0.0482, 0.9714, 0.78], ["O", 0.0637, 0.2572, 0.599], ["Er", 0.2506, 0.7154, 0.4185], ["O", 0.7108, 0.6161, 0.9252], ["O", 0.4785, 0.9714, 0.855], ["O", 0.7013, 0.8927, 0.3818], ["O", 0.2873, 0.5464, 0.4715], ["Er", 0.9538, 0.34, 0.0968], ["O", 0.7474, 0.675, 0.6205], ["O", 0.3185, 0.3149, 0.9948], ["O", 0.1053, 0.2669, 0.8604], ["Al", 0.7196, 0.1456, 0.9901], ["Er", 0.9716, 0.0663, 0.6003], ["Al", 0.9252, 0.5926, 0.1146], ["O", 0.7997, 0.1354, 0.5679], ["O", 0.2835, 0.3883, 0.7868], ["O", 0.5506, 0.5334, 0.5892], ["Er", 0.6496, 0.0529, 0.4938], ["O", 0.6737, 0.6609, 0.3882], ["O", 0.6485, 0.9194, 0.6476], ["O", 0.6839, 0.9984, 0.0234], ["Er", 0.8816, 0.5767, 0.8247]]}, "structure_after_r2scan": {"lattice_angstrom": [[11.381, 0.083, -0.026], [0.083, 11.314, 0.021], [-0.026, 0.021, 11.203]], "sites_fractional": [["Er", 0.2628, 0.9917, 0.7937], ["O", 0.0267, 0.7026, 0.0846], ["O", 0.8862, 0.8283, 0.2314], ["Al", 0.7642, 0.2247, 0.2469], ["Al", 0.6876, 0.5689, 0.524], ["Er", 0.5064, 0.9191, 0.0554], ["O", 0.2376, 0.7547, 0.2197], ["Al", 0.4241, 0.9665, 0.329], ["Al", 0.3568, 0.4589, 0.9384], ["O", 0.0304, 0.5041, 0.1997], ["Al", 0.5431, 0.1626, 0.1844], ["O", 0.9684, 0.9211, 0.9906], ["Er", 0.7307, 0.2564, 0.7], ["Al", 0.0218, 0.5299, 0.3601], ["Al", 0.2671, 0.9422, 0.546], ["Al", 0.2685, 0.4048, 0.3979], ["O", 0.3871, 0.358, 0.5086], ["Er", 0.7426, 0.946, 0.2011], ["Al", 0.4922, 0.127, 0.8816], ["O", 0.5697, 0.2164, 0.5919], ["O", 0.2456, 0.2403, 0.4034], ["O", 0.039, 0.7196, 0.8035], ["O", 0.3704, 0.1718, 0.7872], ["Al", 0.5159, 0.8972, 0.7185], ["O", 0.0679, 0.676, 0.3864], ["O", 0.437, 0.268, 0.2261], ["Al", 0.1012, 0.2546, 0.4533], ["O", 0.3929, 0.9508, 0.6396], ["O", 0.02, 0.4623, 0.755], ["O", 0.5056, 0.748, 0.7495], ["O", 0.7554, 0.4444, 0.7407], ["O", 0.7818, 0.5841, 0.1727], ["O", 0.6354, 0.184, 0.8601], ["Er", 0.6142, 0.5825, 0.7682], ["Er", 0.3699, 0.5005, 0.6342], ["Er", 0.5636, 0.3409, 0.4359], ["O", 0.456, 0.8163, 0.3691], ["O", 0.4621, 0.7417, 0.0005], ["O", 0.456, 0.4925, 0.0572], ["O", 0.5485, 0.0122, 0.2327], ["Al", 0.9943, 0.8474, 0.125], ["O", 0.0276, 0.1268, 0.4062], ["O", 0.1984, 0.8113, 0.5894], ["O", 0.3339, 0.9899, 0.187], ["Er", 0.2823, 0.1778, 0.1248], ["Al", 0.0129, 0.3077, 0.7385], ["O", 0.5833, 0.4641, 0.2615], ["O", 0.6704, 0.2181, 0.1187], ["Er", 0.1901, 0.5951, 0.1336], ["O", 0.8657, 0.199, 0.999], ["Al", 0.2197, 0.9047, 0.24], ["O", 0.4653, 0.1237, 0.0386], ["O", 0.204, 0.0654, 0.6132], ["Al", 0.7542, 0.4951, 0.3059], ["O", 0.0816, 0.1959, 0.1523], ["O", 0.4318, 0.5539, 0.8328], ["Er", 0.3689, 0.1771, 0.5695], ["O", 0.2591, 0.9272, 0.3911], ["O", 0.8287, 0.8143, 0.8051], ["O", 0.6478, 0.1931, 0.3412], ["O", 0.4503, 0.0677, 0.4416], ["O", 0.7201, 0.4314, 0.4567], ["O", 0.8591, 0.0999, 0.2344], ["Al", 0.447, 0.4219, 0.195], ["O", 0.1034, 0.4083, 0.411], ["O", 0.8338, 0.3588, 0.2415], ["O", 0.3028, 0.4621, 0.2487], ["O", 0.0791, 0.957, 0.2053], ["O", 0.2187, 0.5975, 0.7034], ["Al", 0.1604, 0.4995, 0.8073], ["Al", 0.1709, 0.7395, 0.7266], ["Al", 0.4029, 0.713, 0.8616], ["Er", 0.8724, 0.7556, 0.4091], ["O", 0.8772, 0.5612, 0.39], ["O", 0.8886, 0.8775, 0.5628], ["Al", 0.9689, 0.8536, 0.8457], ["Er", 0.0152, 0.1053, 0.9235], ["O", 0.2743, 0.7999, 0.8304], ["Al", 0.7767, 0.8278, 0.6606], ["O", 0.6173, 0.7908, 0.1781], ["Al", 0.254, 0.2516, 0.8681], ["O", 0.218, 0.5399, 0.952], ["O", 0.9114, 0.1912, 0.7622], ["O", 0.9294, 0.4982, 0.987], ["Al", 0.6009, 0.78, 0.3377], ["Er", 0.6092, 0.6205, 0.0821], ["O", 0.2178, 0.102, 0.9473], ["Al", 0.0128, 0.0965, 0.2548], ["O", 0.0504, 0.9731, 0.7791], ["O", 0.0591, 0.2571, 0.6014], ["Er", 0.2454, 0.7174, 0.4184], ["O", 0.7095, 0.6158, 0.9249], ["O", 0.4785, 0.9715, 0.8566], ["O", 0.703, 0.89, 0.3853], ["O", 0.2894, 0.5488, 0.4684], ["Er", 0.9561, 0.3398, 0.0926], ["O", 0.7489, 0.6709, 0.6305], ["O", 0.3148, 0.3172, 0.9971], ["O", 0.0985, 0.2739, 0.8676], ["Al", 0.7215, 0.1448, 0.9892], ["Er", 0.9704, 0.0682, 0.6012], ["Al", 0.9219, 0.5918, 0.1116], ["O", 0.7986, 0.1341, 0.5639], ["O", 0.2784, 0.3902, 0.7837], ["O", 0.5523, 0.5262, 0.5888], ["Er", 0.648, 0.0528, 0.4927], ["O", 0.677, 0.6563, 0.3929], ["O", 0.6491, 0.9217, 0.6474], ["O", 0.6849, 0.9969, 0.0236], ["Er", 0.8764, 0.5815, 0.8192]]}, "run_times": ["r²SCAN and HSE06 on the channel's crystal in our DFT code (4 atoms): 11 s on 16 vCPUs (Intel Xeon).", "melt, quench and vibrations of the glass with PET-MAD, 6 runs (110 atoms): 2,093 to 2,158 s each on 4 vCPUs (AMD EPYC).", "r²SCAN relaxation of the glass in our DFT code, 6 runs (110 atoms): 193 to 524 s each on 16 vCPUs (AMD EPYC, Intel Xeon).", "levels of the glass in our DFT code, once with HSE06 and twice with dielectric-dependent PBE0, 6 runs (110 atoms): 209 to 415 s each on 16 vCPUs (AMD EPYC, Intel Xeon).", "melt and quench of the insulator on the channel with PET-MAD, 10 runs (297 atoms): 701 to 1,843 s each on 16 vCPUs (AMD EPYC, Intel Xeon).", "r²SCAN relaxation of the stack in our DFT code, 10 runs (387 atoms): 411 to 1,306 s each on 16 vCPUs (Intel Xeon)."]}